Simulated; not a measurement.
{"formula": "Mg4Pt5In", "space_group": "P4/mmm", "property": "plasma frequency and Fermi velocity", "method": {"name": "r²SCAN", "program": "The DFT code and BoltzTraP2 26.3.1", "known_error": "In our tests on 28 metals, its plasma frequencies missed the measured ones by 13% in the median and were mostly too high, most of all in the magnets Fe and FeSn, at 1.7 and 2.6 times the measured."}, "notes": ["BoltzTraP2 interpolated the bands from 2112 irreducible k-points. The sums over the Fermi surface are at 300 K, without spin–orbit coupling. The plasma frequency is Drude's, unscreened. All electrons are taken to have one mean free path λ, which isn't calculated. Correlations that make electrons heavier are left out."], "structure": {"cell": {"a": 2.982, "c": 17.866}, "sites": [["Mg", "2g", 0, 0, 0.0977], ["Mg", "2g", 0, 0, 0.2923], ["Pt", "1c", 0.5, 0.5, 0], ["Pt", "2h", 0.5, 0.5, 0.1955], ["Pt", "2h", 0.5, 0.5, 0.3934], ["In", "1b", 0, 0, 0.5]], "relaxed_in": "r²SCAN", "starting_structure": "a calculated one from the Alexandria database"}, "values": {"plasma_frequency_eV": 6.45, "rms_fermi_velocity_1e5_m_per_s": 10.2, "resistivity_times_mean_free_path_1e-16_ohm_m2": 13.4, "lowest_plasma_frequency_eV": 6.1, "highest_plasma_frequency_eV": 7.09, "resistivity_times_mean_free_path_along_best_axis_1e-16_ohm_m2": 11.6, "resistivity_times_mean_free_path_along_worst_axis_1e-16_ohm_m2": 14.5}, "ground_state": {"method": "r²SCAN", "program": "dft", "energy_above_hull_meV_per_atom": 30, "magnetic_order": "none"}, "notes_on_the_results": {"notes": ["The plasma frequency is 6.10 eV in the ab plane and 7.09 along c, with a root mean square of 6.45. On their own k-mesh, these sums have 0.24 states per eV and atom at the Fermi level.", "The resistivity times λ is 14.5 × 10⁻¹⁶ Ω m² in the ab plane and 11.6 along c, with a harmonic mean of 13.4."]}, "run_times": {"this_property": ["r²SCAN single point with band energies (10 atoms, 507 k-points, bands at 63 k-points): 22 s on 4 vCPUs (AMD EPYC).", "r²SCAN single point with band energies, 9 runs (10 atoms, 507 k-points): from 10 s (bands at 155 k-points) to 22 s (bands at 1,056 k-points) on 16 vCPUs (AMD EPYC), summing to 2.5 min.", "BoltzTraP2, band interpolation and Boltzmann transport, 5 runs (10 atoms): from 17 s (10 bands, 816 irreducible k-points) to 51 s (10 bands, 2,112 irreducible k-points) on 4 vCPUs (AMD EPYC), summing to 2.1 min.", "Together these used 50 vCPU-minutes."]}}